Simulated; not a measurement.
{"material": "amorphous Si₀.₇La₀.₃O₁.₈₅ on monolayer WS₂", "family": "amorphous insulators on monolayer channels", "design": {"channel": "WS2", "host": "Si", "guest": "La", "share": 0.3, "nitrogen": 0}, "what": "one cell of amorphous Si₀.₇La₀.₃O₁.₈₅", "formula": "La12O74Si28", "method": "Quenched from the melt with the learned potential PET-MAD, which also gave the vibrations, and relaxed with its cell in r²SCAN (our DFT code). The gap with vibrations is from one snapshot, so its difference from the gap at rest is noisy. A gap is at Γ. It passes over one filled level for every 20 anions, and up to as many empty ones that are spread over fewer than ten atoms. The optical permittivity is from r²SCAN in VASP.", "check_against_measurements": {"summary": "This method failed its check, against 20 barriers for holes by photoemission on MoS₂ and WS₂ of one or more layers. A change of insulator was 1.31 eV off (root mean square), where 0.5 was allowed and predicting no change gives 1.28. The values were 1.0 eV off, and the worst, one each of TiO₂ and ZnO, 2.5 eV. Three changes of channel on silica were 0.95 eV off, against 0.57. Six conduction edges by internal photoemission were from 0.4 eV too low to 1.4 eV too high. These figures are from before hydrogen was tethered to the anions in the melt. The channel's gap, which the barrier for electrons subtracts, is unchecked, as are the density, the permittivity and the bonds.", "properties": {}}, "caveats": ["By our own rule, a cell is partly crystallised if its cations' strongest Bragg peak is over half a perfect crystal's. Glassy ones have 0.15 to 0.4 of it, and some lie between.", "The hybrid's gaps of these glasses can miss those of real films by about 2 eV either way. Silica's is 9.9 eV against a measured 8.9 (Afanas'ev and Stesmans, 2000)."], "quench_ps": 13.8, "partly_crystallised": false, "density_g_cm3": 3.656, "optical_permittivity_zz": 2.763, "gap_ev": {"r2scan": 4.827, "hse06": 6.045, "dielectric_dependent_pbe0": 7.862, "dielectric_dependent_pbe0_with_vibrations": 7.767}, "cations": {"La": {"anions_around": 6.75, "median_bond_angstrom": 2.531}, "Si": {"anions_around": 4.0, "median_bond_angstrom": 1.626}}, "largest_force_left_ev_angstrom": 0.042, "structure_from_learned_potential": {"lattice_angstrom": [[11.829, 0.0, 0.0], [0.0, 11.829, 0.0], [0.0, 0.0, 11.829]], "sites_fractional": [["La", 0.7075, 0.731, 0.2985], ["O", 0.2816, 0.4814, 0.8507], ["O", 0.8831, 0.2742, 0.5002], ["O", 0.4358, 0.7692, 0.6277], ["O", 0.4707, 0.1293, 0.4369], ["O", 0.9451, 0.4667, 0.7534], ["La", 0.4655, 0.2092, 0.0974], ["La", 0.9894, 0.4238, 0.3635], ["O", 0.1078, 0.2838, 0.4077], ["Si", 0.7644, 0.3351, 0.4667], ["O", 0.859, 0.6564, 0.4141], ["O", 0.0454, 0.1251, 0.8238], ["Si", 0.0361, 0.5172, 0.6651], ["Si", 0.3688, 0.8821, 0.664], ["O", 0.9704, 0.6081, 0.5837], ["O", 0.0099, 0.3876, 0.9517], ["O", 0.6151, 0.5535, 0.3591], ["Si", 0.2191, 0.0934, 0.2711], ["O", 0.8416, 0.5337, 0.9437], ["O", 0.0992, 0.4351, 0.5801], ["Si", 0.6594, 0.8978, 0.9704], ["La", 0.3026, 0.532, 0.0683], ["O", 0.6125, 0.3981, 0.82], ["O", 0.6635, 0.0269, 0.418], ["La", 0.8853, 0.7317, 0.8658], ["Si", 0.8522, 0.9107, 0.1324], ["O", 0.849, 0.9693, 0.5209], ["O", 0.2234, 0.9615, 0.2201], ["O", 0.8784, 0.1774, 0.2541], ["O", 0.5536, 0.7767, 0.2042], ["O", 0.6536, 0.2477, 0.4613], ["O", 0.9172, 0.8035, 0.0719], ["O", 0.7296, 0.4252, 0.5631], ["O", 0.2518, 0.5448, 0.3285], ["Si", 0.163, 0.1672, 0.7685], ["Si", 0.6012, 0.1426, 0.3827], ["O", 0.3537, 0.8163, 0.1398], ["O", 0.7425, 0.9577, 0.0631], ["O", 0.0076, 0.8155, 0.5054], ["Si", 0.3873, 0.5317, 0.3691], ["Si", 0.5815, 0.5065, 0.236], ["O", 0.2993, 0.1751, 0.2055], ["Si", 0.2579, 0.5829, 0.7635], ["O", 0.1244, 0.5918, 0.7399], ["O", 0.8155, 0.3212, 0.8695], ["O", 0.2499, 0.7742, 0.336], ["Si", 0.7022, 0.0588, 0.7586], ["La", 0.0993, 0.8611, 0.0597], ["O", 0.3664, 0.9692, 0.5596], ["O", 0.8257, 0.8822, 0.2595], ["La", 0.6388, 0.5789, 0.9338], ["Si", 0.3793, 0.0276, 0.4386], ["Si", 0.9611, 0.0225, 0.7918], ["Si", 0.3499, 0.0085, 0.8667], ["O", 0.7328, 0.634, 0.7733], ["Si", 0.1822, 0.6607, 0.2967], ["O", 0.7926, 0.3901, 0.3451], ["O", 0.2037, 0.277, 0.8398], ["Si", 0.9821, 0.1308, 0.1841], ["Si", 0.9771, 0.687, 0.4686], ["La", 0.2485, 0.3236, 0.531], ["O", 0.4632, 0.6625, 0.0223], ["Si", 0.7091, 0.9491, 0.5198], ["O", 0.2615, 0.0745, 0.7847], ["O", 0.1598, 0.6698, 0.1632], ["O", 0.5287, 0.8828, 0.0118], ["O", 0.0084, 0.9757, 0.6649], ["O", 0.0366, 0.2148, 0.0906], ["O", 0.6626, 0.0059, 0.6382], ["O", 0.2396, 0.8463, 0.7038], ["O", 0.6059, 0.1629, 0.2505], ["O", 0.838, 0.0738, 0.7595], ["O", 0.4058, 0.9343, 0.3404], ["O", 0.9574, 0.928, 0.8851], ["O", 0.5377, 0.5689, 0.6235], ["O", 0.957, 0.0088, 0.1226], ["Si", 0.901, 0.4294, 0.8805], ["O", 0.2553, 0.0833, 0.4075], ["O", 0.0816, 0.1035, 0.2782], ["Si", 0.3228, 0.3464, 0.8457], ["Si", 0.6803, 0.2894, 0.8689], ["O", 0.1445, 0.1873, 0.6342], ["O", 0.7073, 0.7727, 0.9478], ["O", 0.6602, 0.9793, 0.86], ["O", 0.6539, 0.189, 0.7723], ["O", 0.9548, 0.4008, 0.1722], ["O", 0.3026, 0.6895, 0.8375], ["O", 0.1059, 0.7637, 0.89], ["O", 0.2684, 0.903, 0.9195], ["O", 0.6467, 0.2524, 0.9952], ["O", 0.6632, 0.5643, 0.1417], ["O", 0.86, 0.8018, 0.6754], ["La", 0.0085, 0.1354, 0.4852], ["Si", 0.0468, 0.3549, 0.0801], ["O", 0.5721, 0.3748, 0.1994], ["O", 0.4279, 0.9405, 0.773], ["O", 0.4021, 0.4194, 0.4442], ["O", 0.4101, 0.6416, 0.4495], ["Si", 0.9295, 0.8844, 0.5969], ["O", 0.4077, 0.0846, 0.958], ["Si", 0.4293, 0.6395, 0.5848], ["La", 0.73, 0.6369, 0.5923], ["Si", 0.2225, 0.8023, 0.834], ["La", 0.7557, 0.3084, 0.1646], ["O", 0.3872, 0.3457, 0.9661], ["O", 0.0722, 0.6422, 0.379], ["O", 0.1704, 0.405, 0.1045], ["O", 0.32, 0.5746, 0.6426], ["La", 0.553, 0.3684, 0.6305], ["O", 0.68, 0.819, 0.4981], ["O", 0.38, 0.3282, 0.7221], ["Si", 0.317, 0.8669, 0.2606], ["Si", 0.4814, 0.7793, 0.092], ["O", 0.4388, 0.538, 0.2388]]}, "structure_after_r2scan": {"lattice_angstrom": [[12.327, -0.48, -0.064], [-0.48, 11.862, -0.052], [-0.064, -0.052, 11.318]], "sites_fractional": [["La", 0.7273, 0.718, 0.2786], ["O", 0.3199, 0.4863, 0.8615], ["O", 0.8789, 0.2753, 0.5156], ["O", 0.4407, 0.7694, 0.6403], ["O", 0.4821, 0.1289, 0.4357], ["O", 0.9284, 0.515, 0.7562], ["La", 0.4704, 0.2096, 0.1006], ["La", 0.9826, 0.4279, 0.3636], ["O", 0.1029, 0.2971, 0.4129], ["Si", 0.7673, 0.3301, 0.4813], ["O", 0.8829, 0.6275, 0.4428], ["O", 0.0516, 0.1203, 0.8362], ["Si", 0.0349, 0.5364, 0.6743], ["Si", 0.369, 0.8759, 0.6625], ["O", 0.0344, 0.6608, 0.616], ["O", 0.9905, 0.3924, 0.934], ["O", 0.6217, 0.5517, 0.3738], ["Si", 0.2302, 0.0907, 0.2621], ["O", 0.8225, 0.5271, 0.9528], ["O", 0.0521, 0.4518, 0.5681], ["Si", 0.6658, 0.8885, 0.9781], ["La", 0.2965, 0.5604, 0.0754], ["O", 0.6019, 0.3772, 0.7978], ["O", 0.6577, 0.0141, 0.4111], ["La", 0.8682, 0.7256, 0.864], ["Si", 0.8548, 0.9196, 0.1417], ["O", 0.8466, 0.9698, 0.5125], ["O", 0.2343, 0.9603, 0.1984], ["O", 0.9093, 0.1857, 0.2727], ["O", 0.5672, 0.7646, 0.2154], ["O", 0.6621, 0.2348, 0.4674], ["O", 0.9077, 0.8062, 0.0884], ["O", 0.7217, 0.419, 0.573], ["O", 0.2565, 0.5653, 0.3075], ["Si", 0.1641, 0.1691, 0.7753], ["Si", 0.6079, 0.1314, 0.3819], ["O", 0.3679, 0.7984, 0.1422], ["O", 0.752, 0.96, 0.0666], ["O", 0.9992, 0.8304, 0.4854], ["Si", 0.3775, 0.536, 0.3652], ["Si", 0.5797, 0.4968, 0.2485], ["O", 0.3059, 0.1822, 0.199], ["Si", 0.2647, 0.574, 0.7771], ["O", 0.1397, 0.5303, 0.7617], ["O", 0.8058, 0.33, 0.834], ["O", 0.2547, 0.79, 0.3417], ["Si", 0.7109, 0.0459, 0.7576], ["La", 0.0826, 0.866, 0.0505], ["O", 0.3742, 0.9579, 0.5507], ["O", 0.8248, 0.8934, 0.2742], ["La", 0.6238, 0.5612, 0.9306], ["Si", 0.3857, 0.0281, 0.4316], ["Si", 0.9595, 0.0219, 0.7957], ["Si", 0.3357, 0.0086, 0.8695], ["O", 0.7176, 0.6316, 0.7745], ["Si", 0.1835, 0.6768, 0.2965], ["O", 0.7935, 0.3874, 0.3535], ["O", 0.2109, 0.2844, 0.8449], ["Si", 0.9976, 0.1415, 0.1851], ["Si", 0.9959, 0.6933, 0.4824], ["La", 0.2176, 0.3613, 0.5579], ["O", 0.4706, 0.6573, 0.0214], ["Si", 0.7126, 0.937, 0.507], ["O", 0.2571, 0.0807, 0.7876], ["O", 0.154, 0.6914, 0.1594], ["O", 0.5406, 0.8806, 0.0226], ["O", 0.0006, 0.9788, 0.663], ["O", 0.0385, 0.2294, 0.0841], ["O", 0.6729, 0.9847, 0.6342], ["O", 0.2421, 0.8292, 0.6922], ["O", 0.6204, 0.1549, 0.2445], ["O", 0.8427, 0.0714, 0.7672], ["O", 0.4142, 0.9478, 0.3202], ["O", 0.9523, 0.9228, 0.8885], ["O", 0.5255, 0.5661, 0.627], ["O", 0.9578, 0.0187, 0.1232], ["Si", 0.884, 0.4401, 0.8734], ["O", 0.2677, 0.0749, 0.4014], ["O", 0.0998, 0.1038, 0.2683], ["Si", 0.3349, 0.3467, 0.847], ["Si", 0.678, 0.2842, 0.8507], ["O", 0.1388, 0.1939, 0.6376], ["O", 0.7032, 0.7617, 0.9673], ["O", 0.6689, 0.9588, 0.8571], ["O", 0.6584, 0.1673, 0.7703], ["O", 0.9462, 0.4047, 0.1606], ["O", 0.2804, 0.688, 0.8569], ["O", 0.0871, 0.7571, 0.8701], ["O", 0.2484, 0.9008, 0.9151], ["O", 0.655, 0.2636, 0.9899], ["O", 0.6554, 0.5555, 0.1453], ["O", 0.8573, 0.7933, 0.6619], ["La", 0.9978, 0.1442, 0.4788], ["Si", 0.0364, 0.3684, 0.0663], ["O", 0.5758, 0.3635, 0.2224], ["O", 0.414, 0.9468, 0.7773], ["O", 0.3738, 0.4254, 0.446], ["O", 0.4112, 0.646, 0.4478], ["Si", 0.9234, 0.886, 0.5852], ["O", 0.3961, 0.0728, 0.9743], ["Si", 0.4292, 0.641, 0.5896], ["La", 0.7202, 0.6283, 0.5805], ["Si", 0.2065, 0.7948, 0.8265], ["La", 0.7549, 0.3003, 0.1704], ["O", 0.4062, 0.3337, 0.9628], ["O", 0.0826, 0.6488, 0.3851], ["O", 0.155, 0.4324, 0.0856], ["O", 0.3144, 0.5807, 0.6456], ["La", 0.5351, 0.3632, 0.6018], ["O", 0.689, 0.8046, 0.4797], ["O", 0.3741, 0.3312, 0.7113], ["Si", 0.3216, 0.8716, 0.248], ["Si", 0.4942, 0.7723, 0.1003], ["O", 0.4443, 0.5254, 0.2418]]}, "run_times": ["r²SCAN and HSE06 on the channel in our DFT code, 2 runs (3 to 12 atoms): 22 to 28 s each on 16 vCPUs (AMD EPYC, Intel Xeon).", "melt, quench and vibrations of the glass with PET-MAD, 6 runs (114 atoms): 1,766 to 1,977 s each on 4 vCPUs (AMD EPYC).", "r²SCAN relaxation of the glass in our DFT code, 6 runs (114 atoms): 134 to 541 s each on 16 vCPUs (AMD EPYC, Intel Xeon).", "levels of the glass in our DFT code, once with HSE06 and twice with dielectric-dependent PBE0, 6 runs (114 atoms): 305 to 503 s each on 16 vCPUs (AMD EPYC, Intel Xeon).", "melt and quench of the film with PET-MAD, 16 runs (126 atoms): 1,915 to 2,377 s each on 4 vCPUs (AMD EPYC).", "relaxation of the sheet on the film with PET-MAD and D3, 16 runs (162 atoms): 507 to 675 s each on 4 vCPUs (AMD EPYC).", "r²SCAN+rVV10 relaxation of the stack in our DFT code, 16 runs (162 atoms): 67 to 186 s each on 16 vCPUs (AMD EPYC, Intel Xeon)."]}